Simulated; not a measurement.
{"formula": "K2LiCuCl6", "space_group": "P2_1/c", "property": "spin–orbit splittings at the band edges", "method": {"name": "r²SCAN with spin–orbit coupling", "program": "dft", "known_error": "In our tests on 11 semiconductors with no atom heavier than tellurium, r²SCAN's split-off energies were typically 5% under the measured ones (in Carrier and Wei, arXiv:cond-mat/0403409), while its gaps are usually too narrow, and its spin splittings have had only one test against measurement (Sakano et al., arXiv:1205.3005)."}, "notes": ["The bands, and so the gap, were made self-consistent with spin–orbit coupling, with no atom moved.", "The crystal has an inversion, which with time reversal keeps every level twofold, so no band's spins are split.", "Coordinates of k are in the reciprocal axes of the conventional cell."], "caution": "The crystal's structure or ground state is in some doubt; see the notes after the results.", "values": {"r²SCAN_gap_without_the_coupling_eV": 0.59, "r²SCAN_gap_with_the_coupling_eV": 0.59, "valence_top_at": "Γ", "conduction_bottom_at": "near k = (0.46, 0.17, 0.04)", "valence_spin_splitting_meV": 0, "valence_spin_splitting_coefficient_α_eV_Å": 0, "conduction_spin_splitting_meV": 0, "conduction_spin_splitting_coefficient_α_eV_Å": 0}, "structure": {"cell": {"a": 7.349, "b": 6.726, "c": 11.483, "beta": 124.32}, "sites": [["K", "4e", 0.2332, 0.0296, 0.7362], ["Li", "2a", 0, 0, 0], ["Cu", "2d", 0.5, 0, 0.5], ["Cl", "4e", 0.1645, 0.25, 0.9629], ["Cl", "4e", 0.2983, 0.7593, 0.9787], ["Cl", "4e", 0.3452, 0.0007, 0.2713]], "relaxed_in": "r²SCAN+rVV10", "starting_structure": "a calculated one from the Alexandria database"}, "ground_state": {"method": "r²SCAN+rVV10", "program": "dft", "energy_above_hull_meV_per_atom": 47, "magnetic_order": "none"}, "notes_on_the_results": {"notes": ["Without the coupling, neither edge is a threefold level that lies clear of the other bands, so no split-off energy is given.", "The remaining notes are on the crystal's structure and ground state.", "At its size, the gap in r²SCAN+rVV10 is typically 20 to 40% too narrow, by our tests, and can be under half the real one."]}, "run_times": {"this_property": ["r²SCAN single point (20 atoms, 24 k-points): 8 s on 4 vCPUs (AMD EPYC).", "r²SCAN single point (20 atoms, 80 k-points): 5 s on 16 vCPUs (AMD EPYC).", "r²SCAN single point with band energies, 2 runs (20 atoms, 60 k-points): 7 s (bands at 13 k-points) and 13 s (bands at 105 k-points) on 16 vCPUs (AMD EPYC).", "r²SCAN+SOC single point with band energies (20 atoms, 36 k-points, with a search for the band edges over many further k-points): 17 s on 16 vCPUs (AMD EPYC).", "Together these used 12 vCPU-minutes."]}}